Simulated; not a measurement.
{"formula": "ZnZrN2", "space_group": "P3m1", "property": "point defect", "of": {"defect": "C on N's site", "site": ["N", "1c", "2/3", "1/3", 0.1898]}, "method": {"name": "r²SCAN supercell at one k-point, searched from several starting structures in PBEsol, corrected for its size, and set against HSE06's band edges", "program": "VASP 6.6.1, with our DFT code for the band edges and the permittivity, and pydefect 0.10.1 for the correction", "known_error": "Twenty-four acceptors' levels were 0.26 eV from measured ones on average, and mostly too deep; formation energies were 0.5 eV off for Schottky and Frenkel pairs, nearly all in halides, and a like calculation of neutral oxygen vacancies was 0.8 eV off."}, "notes": ["Each charge's spin was chosen at a k-point that splits degenerate levels, and in PBEsol unless another came close there, so a higher one may be the true one. Only the nearest neighbours are listed, so longer bonds may be left out. HSE06 often makes so wide a gap too narrow, by a few tenths of an eV or, in the widest, by over 2 eV, so levels may lie further from one edge or both than is given, and one just inside the true gap may be missed. The edges' error also passes into the formation energies of charged states, and of those with a shallow or localised carrier.", "The remaining notes are on the crystal's structure and ground state.", "The gap in r²SCAN is typically 20 to 30% too narrow, by our tests."], "caution": "Some of these results are doubtful; see the notes after them.", "structure": {"cell": {"a": 3.279, "c": 5.274}, "sites": [["Zn", "1a", 0, 0, 0], ["Zr", "1b", "1/3", "2/3", 0.4479], ["N", "1a", 0, 0, 0.6332], ["N", "1c", "2/3", "1/3", 0.1898]], "relaxed_in": "r²SCAN", "starting_structure": "a calculated one from the Materials Project"}, "values": {"host_band_gap_eV": 3.21, "stable_charges": [0, -1], "further_charges_may_be_stable": true, "transition_levels": [{"charges": "0/-1", "above_valence_band_eV": 0.7, "below_conduction_band_eV": 2.51}], "formation_energy_with_fermi_level_at_valence_band_top_eV": {"0": 2.85, "-1": 3.55}, "formation_energy_with_fermi_level_in_mid_gap_eV": 1.95, "growth_for_these_energies": {"chemical_potentials_from_elements_at_0_K_eV": {"C": 0.0, "N": -0.41}, "in_equilibrium_with": ["elemental C", "elemental Zn", "solid Zr₃N₄ from the Materials Project"]}, "unpaired_electrons": {"0": 1, "-1": 0}, "capture_of_a_carrier": {"charge_before": 0, "captures": "electron", "zero_phonon_line_eV": 2.51, "relaxation_energy_eV": 0.51, "mean_phonon_energy_meV": 54, "huang_rhys_factor": 9.6, "classical_barrier_to_nonradiative_capture_eV": 1.93, "emission_peak_if_radiative_eV": 1.99, "emission_width_at_300_K_eV": 0.44}}, "ground_state": {"method": "r²SCAN", "program": "our DFT code", "energy_above_hull_meV_per_atom": 0, "magnetic_order": "none"}, "notes_on_the_results": {"notes": ["Charges from +1 to −1 were calculated, in a supercell of 72 atoms whose images lie 9.8 Å apart. There, at one mean-value k-point, away from Γ, VASP relaxed ten defect structures with PBEsol, and then, with r²SCAN, the best at each charge that the defect held. A relaxation stops, often at its first step in the second functional, once it is predicted to gain under 4 meV more in the first or 8 meV in the second, and that gain is counted. One that runs out of steps may have up to 50 meV left. The size correction (after Kumagai and Oba) uses a static permittivity of 14 to 48 by axis. Of two sites it is on the one that is lowest at a charge of −1, by 1.04 eV in PBEsol. Its other charges were started only there, and on another site its levels may differ.", "Aligned by the mean electrostatic potential, HSE06's valence-band top lies 0.52 eV below r²SCAN's, and its conduction-band bottom 0.21 eV above r²SCAN's, whose gap is 2.48 eV with the supercell's settings. Unless it is said below, a deep level stays put while those edges move, so its depth changes by that edge's shift.", "It isn't clear whether one of its orbitals shifts with a band edge from r²SCAN to HSE06, which leaves its donor level (between 2.74 and 3.21 eV below the conduction-band bottom) unsettled.", "At a charge of −1, it has 3 Zn at 2.08 Å and 3 Zr at 2.29 to 2.32 Å, where N had 3 Zn at 2.14 Å and 3 Zr at 2.33 Å. At a charge of 0, with one unpaired electron and 43% of the atoms' spin on one C, it has 3 Zn at 2.07 to 2.12 Å and 3 Zr at 2.39 to 2.43 Å, where N had 3 Zn at 2.14 Å and 3 Zr at 2.33 Å. At a charge of +1, with two unpaired electrons and 36% of the atoms' spin on one C, it has 3 Zn at 2.10 to 2.15 Å and 3 Zr at 2.47 Å, where N had 3 Zn at 2.14 Å and 3 Zr at 2.33 Å.", "By these energies the crystal can't form from N₂ at 1000 K and 1 bar (−1.03 eV for N), so the growth that needs the least of that gas is taken, whether or not it is the best.", "At a charge of 0 the defect can capture an electron from the conduction-band bottom, which frees 2.51 eV. The atoms then move, by 1.6 amu^½ Å in mass-weighted distance, and give 0.51 eV to phonons, so the emission peaks at 1.99 eV. Of that relaxation, 0.19 eV is the correction for the cell's size, mostly for the ions' polarisation beyond it. The motion and its forces are only those within the cell. By the forces that set off that motion, the phonons' mean energy is 54 meV, and so the Huang–Rhys factor is 9.6. That makes the band 0.39 eV wide at half its height in the cold, and 0.44 eV at 300 K. The two states' parabolas cross 1.9 eV up, which is the classical barrier to capture without light. Any error in HSE06's gap passes into these energies. Stiff modes rule the phonons' mean energy, so the Huang–Rhys factor is a lower bound. In our tests in GaN, this method's emission peaks were 0.15 to 0.9 eV too low.", "The energy at a charge of +1 turns on whether one of its orbitals shifts with a band edge from r²SCAN to HSE06, so neither that nor its levels are settled. Whether a charge more positive than 0 is stable isn't known, since that turns on an energy that this method can't give.", "These numbers aren't settled, and are only for information. With the Fermi level at the valence-band top, the formation energy came out at 2.39 eV at a charge of +1. Counted from the valence-band top, the runs put the level (+1/0) at 0.47 eV."]}, "run_times": {"this_property": ["Our DFT code, r²SCAN single point (4 atoms, 240 k-points): 5 s on 4 vCPUs (AMD EPYC).", "Our DFT code, HSE06 single point with band energies, 2 runs (4 atoms, 240 k-points): 15 s (bands at 1 k-point) and 16 s (bands at 2 k-points) on 16 vCPUs (AMD EPYC).", "Our DFT code, r²SCAN single point with band energies (4 atoms, 450 k-points, bands at 4 k-points): 5 s on 4 vCPUs (AMD EPYC).", "Our DFT code, r²SCAN DFPT Γ-point phonons, permittivity and Born charges with their ground state (4 atoms, 240 k-points, further k-points of its own for the field's response): 20 s on 4 vCPUs (AMD EPYC).", "pydefect, finite-size charge corrections, 18 runs: 2 to 3 s each on 4 vCPUs, summing to 42 s.", "Its runs, timed or not, include those on the perfect crystal, and any on an element, but not those behind its hull of competing phases."]}}